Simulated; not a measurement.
{"material": "amorphous Tb₁O₀.₉₁N₀.₃₉ on GaAs", "family": "amorphous insulators on silicon, germanium and other cubic channels", "design": {"channel": "GaAs", "host": "Tb", "guest": null, "share": 0.5, "nitrogen": 0.3}, "what": "one periodic stack of amorphous Tb₁O₀.₉₁N₀.₃₉ and GaAs(001), with two interfaces", "formula": "Ga48Tb54As40N24O57", "method": "A stack is periodic, with two abrupt interfaces on GaAs(001), and has no native oxide, interlayer, hydrogen or fixed charge. Both of the channel's faces end in Ga. The insulator has just enough extra anions to take the electrons of the faces' cut bonds. The insulator was melted and quenched between the faces by the learned potential PET-MAD, with every mass set to 25 u, under restraints that keep the channel whole, its back bonds free of anions, the anions apart and the film unpolarised. Then r²SCAN relaxed it for up to about eight steps at one k-point, with the channel's inner planes held, and lined up the two sides by the potentials at their atoms. The insulator's edges are medians over 6 cells of the glass alone, which PET-MAD quenched and r²SCAN relaxed. They are from PBE0 with 1/ε∞ of exact exchange, in one snapshot of PET-MAD's zero-point and 300 K vibrations. The channel's edges are HSE06's at r²SCAN's lattice, with the valence edge raised as spin–orbit coupling raises r²SCAN's. The code is our DFT code, but for the channel's lattice and spin–orbit shift and the glass's ε∞, which are VASP's.", "check_against_measurements": {"summary": "This method failed its check, against internal photoemission from one group on 12 channels and photoemission from seven groups on silicon. Between channels, a change in the insulator's conduction edge over the channel's valence edge was 0.68 eV off (root mean square), where 0.5 was allowed and predicting no change gives 0.70. A change of insulator was 0.69 eV off for electrons, against 0.64, and 0.87 for holes, against 0.92. Without silica, both were about twice as far off as predicting no change. Against internal photoemission, the conduction edges of insulators other than silica lay 0.5 eV too low on silicon, on average, and 0.5 eV too high on germanium. Barriers for holes were 0.7 eV too high on average, and Al₂O₃'s and HfO₂'s on silicon 0.9 to 2.3 eV too high. Nine of the alloy channels weren't compared, SiGe among them. The channel's gap, which the barrier for electrons subtracts, is unchecked, as are the density, the permittivity and the bonds.", "properties": {}}, "known_limit": "Where our DFT code holds a lanthanide's 4f shell in the core, it uses pslibrary's PAW files with an added f projector. That projector was set by agreement with VASP, so a repeat in VASP isn't wholly independent.", "caveats": ["The potential feels no long-range field, and it sets where the ions near the interface end up, and so the interface's dipole. Melting eight pairs again in r²SCAN moved their mean barriers by up to 0.7 eV, and the standard errors leave that out.", "A stack has a gap if r²SCAN gives it over 0.3 eV at its one k-point. The others are averaged in, and the mean is unsound if they are the majority.", "The learned potential treated Tb as Y. DFT has Tb with its 4f shell in the core, so the edges leave out any 4f levels.", "By our own rule, a cell is partly crystallised if its cations' strongest Bragg peak is over half a perfect crystal's. Glassy ones have 0.15 to 0.4 of it, and some lie between.", "The hybrid's gaps of these glasses can miss those of real films by about 2 eV either way. Silica's is 9.9 eV against a measured 8.9 (Afanas'ev and Stesmans, 2000)."], "this_stack": {"electron_barrier_ev": 0.946, "hole_barrier_ev": 1.018, "r2scan_gap_at_one_k_point_ev": 1.256}, "mean_of_all_stacks": {"electron_barrier_ev": 1.064, "hole_barrier_ev": 0.901, "percent_with_a_gap": 80.0}, "partly_crystallised": false, "strongest_bragg_peak_of_the_cations": 0.369, "mean_atom_of_the_channel_faces": {"bonds_to_insulator_anions": 1.812, "bonds_to_insulator_cations": 0.125, "bonds_along_the_face": 0.0, "share_with_under_four_bonds": 0.188}, "largest_force_left_ev_angstrom": 0.107, "quench_ps": 13.8, "structure_from_learned_potential": {"lattice_angstrom": [[11.336, 0.0, 0.0], [0.0, 11.336, 0.0], [0.0, 0.0, 32.461]], "sites_fractional": [["Ga", 0.9724, 0.9927, 0.4352], ["Ga", 0.3041, 0.2536, 0.4509], ["Ga", 0.0024, 0.5336, 0.4423], ["Ga", 0.2438, 0.7091, 0.4321], ["Ga", 0.5369, 0.0468, 0.4465], ["Ga", 0.7288, 0.2451, 0.44], ["Ga", 0.4617, 0.4796, 0.435], ["Ga", 0.7778, 0.8036, 0.4464], ["As", 0.1224, 0.37, 0.4035], ["As", 0.3836, 0.1253, 0.3974], ["As", 0.1271, 0.8709, 0.3946], ["As", 0.3763, 0.6167, 0.3867], ["As", 0.62, 0.3779, 0.3929], ["As", 0.8691, 0.1344, 0.394], ["As", 0.6268, 0.8869, 0.399], ["As", 0.8661, 0.6361, 0.3951], ["Ga", 0.0052, 0.2558, 0.3523], ["Ga", 0.2528, 0.0008, 0.3515], ["Ga", 0.0003, 0.7502, 0.3493], ["Ga", 0.2363, 0.4876, 0.3503], ["Ga", 0.4983, 0.2498, 0.3495], ["Ga", 0.7495, 0.0026, 0.3501], ["Ga", 0.5073, 0.7568, 0.3496], ["Ga", 0.7501, 0.5005, 0.3494], ["As", 0.125, 0.125, 0.3056], ["As", 0.375, 0.375, 0.3056], ["As", 0.125, 0.625, 0.3056], ["As", 0.375, 0.875, 0.3056], ["As", 0.625, 0.125, 0.3056], ["As", 0.875, 0.375, 0.3056], ["As", 0.625, 0.625, 0.3056], ["As", 0.875, 0.875, 0.3056], ["Ga", 0.0, 0.0, 0.2619], ["Ga", 0.25, 0.25, 0.2619], ["Ga", 0.0, 0.5, 0.2619], ["Ga", 0.25, 0.75, 0.2619], ["Ga", 0.5, 0.0, 0.2619], ["Ga", 0.75, 0.25, 0.2619], ["Ga", 0.5, 0.5, 0.2619], ["Ga", 0.75, 0.75, 0.2619], ["As", 0.125, 0.375, 0.2183], ["As", 0.375, 0.125, 0.2183], ["As", 0.125, 0.875, 0.2183], ["As", 0.375, 0.625, 0.2183], ["As", 0.625, 0.375, 0.2183], ["As", 0.875, 0.125, 0.2183], ["As", 0.625, 0.875, 0.2183], ["As", 0.875, 0.625, 0.2183], ["Ga", 0.0, 0.25, 0.1746], ["Ga", 0.25, 0.0, 0.1746], ["Ga", 0.0, 0.75, 0.1746], ["Ga", 0.25, 0.5, 0.1746], ["Ga", 0.5, 0.25, 0.1746], ["Ga", 0.75, 0.0, 0.1746], ["Ga", 0.5, 0.75, 0.1746], ["Ga", 0.75, 0.5, 0.1746], ["As", 0.125, 0.125, 0.131], ["As", 0.375, 0.375, 0.131], ["As", 0.125, 0.625, 0.131], ["As", 0.375, 0.875, 0.131], ["As", 0.625, 0.125, 0.131], ["As", 0.875, 0.375, 0.131], ["As", 0.625, 0.625, 0.131], ["As", 0.875, 0.875, 0.131], ["Ga", 0.9956, 0.0002, 0.0884], ["Ga", 0.2535, 0.254, 0.0849], ["Ga", 0.0032, 0.4984, 0.0854], ["Ga", 0.2547, 0.7513, 0.0883], ["Ga", 0.5, 0.0027, 0.085], ["Ga", 0.7491, 0.2502, 0.0869], ["Ga", 0.5026, 0.4983, 0.086], ["Ga", 0.7569, 0.7465, 0.0857], ["As", 0.1378, 0.385, 0.0407], ["As", 0.3839, 0.1359, 0.038], ["As", 0.1268, 0.8794, 0.0482], ["As", 0.383, 0.6312, 0.0423], ["As", 0.6377, 0.3815, 0.0413], ["As", 0.8728, 0.1241, 0.0451], ["As", 0.644, 0.8872, 0.0421], ["As", 0.8822, 0.6235, 0.0409], ["Ga", 0.9986, 0.2495, 0.0034], ["Ga", 0.2119, 0.0351, 0.005], ["Ga", 0.0546, 0.7153, 0.0056], ["Ga", 0.2164, 0.5629, 0.995], ["Ga", 0.5504, 0.2482, 0.9912], ["Ga", 0.7549, 0.024, 0.9908], ["Ga", 0.5107, 0.7702, 0.003], ["Ga", 0.7866, 0.4755, 0.9919], ["Tb", 0.2254, 0.4814, 0.5056], ["Tb", 0.8793, 0.685, 0.6732], ["Tb", 0.2814, 0.9793, 0.8613], ["O", 0.7373, 0.7376, 0.8765], ["N", 0.6845, 0.4635, 0.5562], ["O", 0.05, 0.6204, 0.6449], ["N", 0.3503, 0.3744, 0.8483], ["O", 0.4258, 0.5734, 0.7793], ["O", 0.7701, 0.7115, 0.608], ["O", 0.2581, 0.9334, 0.9615], ["N", 0.2394, 0.2977, 0.7578], ["O", 0.3273, 0.1106, 0.6906], ["N", 0.245, 0.3424, 0.6395], ["Tb", 0.9686, 0.034, 0.8174], ["Tb", 0.3402, 0.5115, 0.6226], ["Tb", 0.1206, 0.8197, 0.7707], ["Tb", 0.3567, 0.5696, 0.8446], ["N", 0.71, 0.7344, 0.4956], ["O", 0.1388, 0.6099, 0.4607], ["O", 0.2886, 0.8549, 0.7208], ["Tb", 0.9946, 0.9733, 0.6905], ["N", 0.5927, 0.8448, 0.8009], ["Tb", 0.7982, 0.2869, 0.8204], ["Tb", 0.6708, 0.8721, 0.7209], ["Tb", 0.2863, 0.7585, 0.9319], ["O", 0.787, 0.5359, 0.8121], ["O", 0.0345, 0.7857, 0.7114], ["O", 0.3779, 0.0454, 0.6095], ["Tb", 0.8372, 0.4995, 0.7454], ["O", 0.5863, 0.9617, 0.6604], ["O", 0.2817, 0.9126, 0.7983], ["O", 0.9077, 0.3883, 0.6114], ["O", 0.3269, 0.7515, 0.6272], ["N", 0.6254, 0.1181, 0.967], ["Tb", 0.7264, 0.0884, 0.9043], ["Tb", 0.5622, 0.1293, 0.6146], ["Tb", 0.201, 0.5088, 0.7548], ["Tb", 0.0801, 0.1891, 0.5223], ["O", 0.0695, 0.0537, 0.4758], ["O", 0.7554, 0.3628, 0.4801], ["O", 0.9279, 0.5985, 0.8978], ["Tb", 0.3967, 0.9161, 0.6636], ["N", 0.9054, 0.3656, 0.9775], ["O", 0.9942, 0.2417, 0.8096], ["N", 0.485, 0.7954, 0.9482], ["O", 0.1488, 0.8427, 0.8912], ["Tb", 0.2117, 0.1424, 0.6354], ["O", 0.5115, 0.7605, 0.7134], ["N", 0.303, 0.5479, 0.694], ["O", 0.3676, 0.7726, 0.8683], ["O", 0.0097, 0.7877, 0.957], ["Tb", 0.3825, 0.068, 0.5379], ["Tb", 0.4641, 0.2423, 0.8816], ["O", 0.144, 0.9309, 0.6478], ["N", 0.3838, 0.3842, 0.4734], ["O", 0.4734, 0.335, 0.948], ["O", 0.8001, 0.3086, 0.7521], ["O", 0.786, 0.7019, 0.7405], ["O", 0.4838, 0.7525, 0.5508], ["O", 0.5363, 0.5735, 0.4741], ["O", 0.0339, 0.1907, 0.6754], ["N", 0.5524, 0.0127, 0.8831], ["Tb", 0.8764, 0.3945, 0.5374], ["O", 0.5309, 0.5738, 0.8814], ["O", 0.4894, 0.1376, 0.7577], ["N", 0.8806, 0.1969, 0.5435], ["O", 0.9152, 0.0074, 0.6301], ["O", 0.5973, 0.2543, 0.8271], ["Tb", 0.5004, 0.5664, 0.7072], ["Tb", 0.1819, 0.2558, 0.8418], ["Tb", 0.8987, 0.1909, 0.6147], ["Tb", 0.6145, 0.6344, 0.578], ["O", 0.7916, 0.0956, 0.8388], ["O", 0.2707, 0.1826, 0.5011], ["Tb", 0.4547, 0.0107, 0.9467], ["Tb", 0.7238, 0.5513, 0.468], ["Tb", 0.4434, 0.3156, 0.7886], ["O", 0.2284, 0.9457, 0.5445], ["O", 0.8, 0.3527, 0.8829], ["N", 0.33, 0.1351, 0.9138], ["N", 0.2948, 0.5594, 0.9438], ["Tb", 0.1886, 0.7276, 0.674], ["O", 0.0804, 0.7727, 0.544], ["O", 0.7663, 0.5242, 0.6831], ["N", 0.9087, 0.8771, 0.4708], ["O", 0.0995, 0.0654, 0.8655], ["O", 0.0902, 0.1268, 0.585], ["N", 0.6385, 0.1492, 0.475], ["O", 0.8215, 0.866, 0.68], ["Tb", 0.7541, 0.9061, 0.6167], ["N", 0.707, 0.5679, 0.9518], ["O", 0.9124, 0.5566, 0.4925], ["Tb", 0.5708, 0.3312, 0.5153], ["Tb", 0.5549, 0.8095, 0.8755], ["O", 0.5192, 0.3694, 0.7235], ["Tb", 0.2438, 0.2757, 0.9472], ["Tb", 0.6618, 0.211, 0.718], ["O", 0.287, 0.563, 0.5604], ["Tb", 0.0607, 0.4303, 0.655], ["N", 0.8345, 0.9647, 0.9421], ["Tb", 0.5105, 0.7711, 0.4864], ["Tb", 0.7235, 0.5381, 0.8775], ["O", 0.5317, 0.5335, 0.6345], ["Tb", 0.1362, 0.8771, 0.4902], ["O", 0.6633, 0.0261, 0.574], ["Tb", 0.498, 0.5337, 0.9453], ["O", 0.1199, 0.328, 0.901], ["Tb", 0.0355, 0.2576, 0.7416], ["N", 0.1795, 0.6467, 0.8066], ["N", 0.7018, 0.2331, 0.6498], ["O", 0.4708, 0.9635, 0.4899], ["Tb", 0.0546, 0.9359, 0.5868], ["O", 0.8734, 0.9064, 0.5598], ["Tb", 0.9569, 0.4122, 0.9154], ["Tb", 0.3428, 0.309, 0.6981], ["N", 0.1078, 0.1402, 0.9764], ["Tb", 0.6066, 0.0471, 0.8066], ["Tb", 0.0522, 0.9741, 0.9322], ["Tb", 0.7807, 0.744, 0.8059], ["Tb", 0.7143, 0.4203, 0.6298], ["Tb", 0.2949, 0.071, 0.7573], ["N", 0.9619, 0.8313, 0.816], ["O", 0.4934, 0.2231, 0.5602], ["Tb", 0.0543, 0.706, 0.8578], ["Tb", 0.8275, 0.7399, 0.9378], ["O", 0.7196, 0.0446, 0.7489], ["N", 0.0241, 0.4523, 0.7253], ["Tb", 0.2941, 0.7565, 0.5609], ["O", 0.3336, 0.1382, 0.8233], ["O", 0.3026, 0.7628, 0.4832], ["Tb", 0.7781, 0.0466, 0.5215], ["Tb", 0.8905, 0.7413, 0.5279], ["O", 0.0764, 0.3793, 0.5209], ["O", 0.0724, 0.0361, 0.7556], ["Tb", 0.4156, 0.7767, 0.773]]}, "structure_after_r2scan": {"lattice_angstrom": [[11.336, 0.0, 0.0], [0.0, 11.336, 0.0], [0.0, 0.0, 32.461]], "sites_fractional": [["Ga", 0.9759, 0.9925, 0.4293], ["Ga", 0.3006, 0.2547, 0.4456], ["Ga", 0.9988, 0.5304, 0.4438], ["Ga", 0.2423, 0.702, 0.4318], ["Ga", 0.5316, 0.0419, 0.4416], ["Ga", 0.7314, 0.239, 0.4355], ["Ga", 0.4642, 0.4804, 0.4297], ["Ga", 0.7789, 0.7952, 0.4477], ["As", 0.1206, 0.369, 0.4027], ["As", 0.3795, 0.1221, 0.3945], ["As", 0.125, 0.8624, 0.3922], ["As", 0.3707, 0.6151, 0.3836], ["As", 0.6208, 0.375, 0.3901], ["As", 0.87, 0.1339, 0.3903], ["As", 0.6266, 0.8808, 0.3981], ["As", 0.8658, 0.6342, 0.3961], ["Ga", 0.006, 0.2554, 0.3509], ["Ga", 0.2495, 0.9963, 0.3509], ["Ga", 0.9963, 0.7454, 0.349], ["Ga", 0.2331, 0.4854, 0.3494], ["Ga", 0.4969, 0.2482, 0.3486], ["Ga", 0.7473, 0.9995, 0.3498], ["Ga", 0.506, 0.7562, 0.35], ["Ga", 0.7507, 0.5013, 0.3498], ["As", 0.125, 0.125, 0.3056], ["As", 0.375, 0.375, 0.3056], ["As", 0.125, 0.625, 0.3056], ["As", 0.375, 0.875, 0.3056], ["As", 0.625, 0.125, 0.3056], ["As", 0.875, 0.375, 0.3056], ["As", 0.625, 0.625, 0.3056], ["As", 0.875, 0.875, 0.3056], ["Ga", 0.0, 0.0, 0.2619], ["Ga", 0.25, 0.25, 0.2619], ["Ga", 0.0, 0.5, 0.2619], ["Ga", 0.25, 0.75, 0.2619], ["Ga", 0.5, 0.0, 0.2619], ["Ga", 0.75, 0.25, 0.2619], ["Ga", 0.5, 0.5, 0.2619], ["Ga", 0.75, 0.75, 0.2619], ["As", 0.125, 0.375, 0.2183], ["As", 0.375, 0.125, 0.2183], ["As", 0.125, 0.875, 0.2183], ["As", 0.375, 0.625, 0.2183], ["As", 0.625, 0.375, 0.2183], ["As", 0.875, 0.125, 0.2183], ["As", 0.625, 0.875, 0.2183], ["As", 0.875, 0.625, 0.2183], ["Ga", 0.0, 0.25, 0.1746], ["Ga", 0.25, 0.0, 0.1746], ["Ga", 0.0, 0.75, 0.1746], ["Ga", 0.25, 0.5, 0.1746], ["Ga", 0.5, 0.25, 0.1746], ["Ga", 0.75, 0.0, 0.1746], ["Ga", 0.5, 0.75, 0.1746], ["Ga", 0.75, 0.5, 0.1746], ["As", 0.125, 0.125, 0.131], ["As", 0.375, 0.375, 0.131], ["As", 0.125, 0.625, 0.131], ["As", 0.375, 0.875, 0.131], ["As", 0.625, 0.125, 0.131], ["As", 0.875, 0.375, 0.131], ["As", 0.625, 0.625, 0.131], ["As", 0.875, 0.875, 0.131], ["Ga", 0.9928, 0.0039, 0.089], ["Ga", 0.2551, 0.2507, 0.0859], ["Ga", 0.0019, 0.4999, 0.087], ["Ga", 0.2531, 0.7499, 0.0896], ["Ga", 0.499, 0.0028, 0.0847], ["Ga", 0.7496, 0.2484, 0.0865], ["Ga", 0.5066, 0.4932, 0.087], ["Ga", 0.7518, 0.7489, 0.0869], ["As", 0.1288, 0.3754, 0.0425], ["As", 0.3793, 0.1324, 0.0368], ["As", 0.1313, 0.8857, 0.0491], ["As", 0.3846, 0.6293, 0.0449], ["As", 0.6342, 0.375, 0.0401], ["As", 0.8678, 0.1192, 0.0433], ["As", 0.6389, 0.8847, 0.0409], ["As", 0.8693, 0.6162, 0.0421], ["Ga", 0.993, 0.2425, 0.0009], ["Ga", 0.2093, 0.0338, 0.0007], ["Ga", 0.0045, 0.7556, 0.0134], ["Ga", 0.2464, 0.5164, 0.0023], ["Ga", 0.5402, 0.2401, 0.9907], ["Ga", 0.7461, 0.018, 0.9884], ["Ga", 0.505, 0.7661, 0.0024], ["Ga", 0.7797, 0.4636, 0.9898], ["Tb", 0.2263, 0.4551, 0.5028], ["Tb", 0.8724, 0.6662, 0.6731], ["Tb", 0.2721, 0.9632, 0.86], ["O", 0.7248, 0.7186, 0.8744], ["N", 0.6701, 0.4669, 0.5443], ["O", 0.0396, 0.5972, 0.6416], ["N", 0.3417, 0.359, 0.8464], ["O", 0.4186, 0.5614, 0.7768], ["O", 0.7621, 0.6917, 0.6011], ["O", 0.2479, 0.9275, 0.9576], ["N", 0.2237, 0.2807, 0.7539], ["O", 0.3171, 0.0934, 0.6858], ["N", 0.2247, 0.3302, 0.6372], ["Tb", 0.958, 0.0167, 0.8162], ["Tb", 0.3199, 0.5017, 0.6212], ["Tb", 0.107, 0.8013, 0.7686], ["Tb", 0.3473, 0.5539, 0.8404], ["N", 0.7072, 0.7392, 0.498], ["O", 0.1415, 0.5984, 0.4608], ["O", 0.2726, 0.8462, 0.7185], ["Tb", 0.9801, 0.9599, 0.6885], ["N", 0.5791, 0.8248, 0.7992], ["Tb", 0.7856, 0.2687, 0.8186], ["Tb", 0.6562, 0.8528, 0.7179], ["Tb", 0.2697, 0.7443, 0.9326], ["O", 0.7752, 0.5178, 0.8103], ["O", 0.02, 0.767, 0.7089], ["O", 0.3577, 0.0305, 0.6041], ["Tb", 0.8204, 0.4775, 0.7426], ["O", 0.571, 0.9403, 0.6535], ["O", 0.2663, 0.8924, 0.7973], ["O", 0.8851, 0.3626, 0.6046], ["O", 0.3082, 0.7334, 0.6234], ["N", 0.6173, 0.1135, 0.9641], ["Tb", 0.7176, 0.0773, 0.9018], ["Tb", 0.5458, 0.1127, 0.6119], ["Tb", 0.1825, 0.488, 0.7512], ["Tb", 0.0699, 0.1719, 0.5174], ["O", 0.0851, 0.0452, 0.4674], ["O", 0.7587, 0.3548, 0.4742], ["O", 0.9175, 0.5847, 0.8953], ["Tb", 0.3761, 0.904, 0.6591], ["N", 0.9025, 0.3608, 0.9754], ["O", 0.9816, 0.2242, 0.8089], ["N", 0.4722, 0.7761, 0.9476], ["O", 0.1339, 0.8277, 0.8902], ["Tb", 0.188, 0.1315, 0.6332], ["O", 0.4939, 0.746, 0.7103], ["N", 0.2907, 0.5373, 0.693], ["O", 0.3521, 0.7535, 0.8693], ["O", 0.007, 0.7736, 0.9586], ["Tb", 0.3576, 0.0643, 0.5334], ["Tb", 0.4645, 0.2468, 0.8827], ["O", 0.131, 0.916, 0.6466], ["N", 0.3956, 0.3772, 0.4678], ["O", 0.466, 0.334, 0.9487], ["O", 0.7872, 0.2872, 0.7496], ["O", 0.7675, 0.6811, 0.7372], ["O", 0.472, 0.752, 0.5491], ["O", 0.5263, 0.5951, 0.4636], ["O", 0.0243, 0.1688, 0.6755], ["N", 0.5449, 0.9939, 0.8817], ["Tb", 0.8722, 0.3786, 0.5317], ["O", 0.518, 0.5548, 0.8814], ["O", 0.4748, 0.1133, 0.7544], ["N", 0.8702, 0.1798, 0.532], ["O", 0.9015, 0.9916, 0.6285], ["O", 0.5852, 0.2341, 0.8246], ["Tb", 0.4842, 0.5497, 0.7075], ["Tb", 0.1708, 0.2378, 0.8405], ["Tb", 0.8589, 0.1622, 0.6025], ["Tb", 0.5905, 0.622, 0.5764], ["O", 0.7792, 0.0764, 0.8355], ["O", 0.2619, 0.2037, 0.4991], ["Tb", 0.4495, 0.0018, 0.9436], ["Tb", 0.707, 0.5454, 0.4754], ["Tb", 0.425, 0.2868, 0.7868], ["O", 0.2015, 0.9423, 0.5394], ["O", 0.7837, 0.3313, 0.8824], ["N", 0.3279, 0.1319, 0.9107], ["N", 0.2776, 0.5441, 0.9485], ["Tb", 0.176, 0.7093, 0.6725], ["O", 0.0676, 0.7534, 0.5444], ["O", 0.7616, 0.503, 0.6784], ["N", 0.8986, 0.892, 0.4669], ["O", 0.0894, 0.0507, 0.865], ["O", 0.066, 0.116, 0.5819], ["N", 0.6381, 0.1405, 0.4687], ["O", 0.8074, 0.8455, 0.6766], ["Tb", 0.7421, 0.889, 0.6144], ["N", 0.7024, 0.5573, 0.9497], ["O", 0.9078, 0.5532, 0.4924], ["Tb", 0.565, 0.3069, 0.5084], ["Tb", 0.5425, 0.7928, 0.8734], ["O", 0.5036, 0.3506, 0.7229], ["Tb", 0.2379, 0.2705, 0.9445], ["Tb", 0.6435, 0.1947, 0.7161], ["O", 0.2853, 0.5492, 0.5561], ["Tb", 0.0346, 0.4043, 0.6513], ["N", 0.8276, 0.954, 0.9405], ["Tb", 0.5054, 0.778, 0.485], ["Tb", 0.7105, 0.5187, 0.8758], ["O", 0.5147, 0.5149, 0.6308], ["Tb", 0.1094, 0.8592, 0.4873], ["O", 0.6929, 0.0469, 0.5777], ["Tb", 0.495, 0.5333, 0.9465], ["O", 0.1116, 0.3179, 0.8985], ["Tb", 0.0201, 0.2389, 0.7403], ["N", 0.1671, 0.6278, 0.8036], ["N", 0.6736, 0.2254, 0.6475], ["O", 0.463, 0.9705, 0.4875], ["Tb", 0.0443, 0.9211, 0.585], ["O", 0.8651, 0.8903, 0.5575], ["Tb", 0.9463, 0.3975, 0.9122], ["Tb", 0.3304, 0.2895, 0.6951], ["N", 0.1012, 0.1352, 0.973], ["Tb", 0.5946, 0.0291, 0.8043], ["Tb", 0.0433, 0.9665, 0.93], ["Tb", 0.7674, 0.7242, 0.8036], ["Tb", 0.6972, 0.4066, 0.626], ["Tb", 0.2773, 0.0473, 0.7534], ["N", 0.949, 0.8128, 0.8137], ["O", 0.488, 0.2022, 0.5547], ["Tb", 0.0444, 0.6901, 0.8554], ["Tb", 0.8199, 0.7228, 0.9343], ["O", 0.7058, 0.0245, 0.7456], ["N", 0.0064, 0.4351, 0.722], ["Tb", 0.2782, 0.7435, 0.5563], ["O", 0.3157, 0.119, 0.8182], ["O", 0.2936, 0.7665, 0.4814], ["Tb", 0.7698, 0.0239, 0.5137], ["Tb", 0.8732, 0.7078, 0.5396], ["O", 0.0644, 0.3652, 0.5153], ["O", 0.0594, 0.0185, 0.7544], ["Tb", 0.4011, 0.7619, 0.7703]]}, "definitions": "The barrier for holes is the channel's valence edge less the insulator's, and that for electrons is the insulator's conduction edge less the channel's. By our own rule, the glass's valence edge passes over one filled level for every 20 anions, which in oxides usually puts it 0.2 to 0.7 eV under the highest, and with nitrogen can put it further. Its conduction edge passes over up to as many empty levels that are spread over fewer than ten atoms.", "run_times": ["r²SCAN and HSE06 on the channel's crystal in our DFT code (8 atoms): 46 s on 16 vCPUs (Intel Xeon).", "melt, quench and vibrations of the glass with PET-MAD, 6 runs (99 atoms): 1,347 to 2,157 s each on 4 vCPUs (AMD EPYC).", "r²SCAN relaxation of the glass in our DFT code, 6 runs (99 atoms): 124 to 620 s each on 16 vCPUs (AMD EPYC, Intel Xeon).", "levels of the glass in our DFT code, once with HSE06 and twice with dielectric-dependent PBE0, 6 runs (99 atoms): 419 to 729 s each on 16 vCPUs (Intel Xeon).", "melt and quench of the insulator on the channel with PET-MAD, 10 runs (223 atoms): 815 to 1,514 s each on 16 vCPUs (AMD EPYC).", "r²SCAN relaxation of the stack in our DFT code, 10 runs (223 atoms): 268 to 580 s each on 16 vCPUs (AMD EPYC, Intel Xeon)."]}